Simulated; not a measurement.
{"formula": "Sr5SnTe6", "space_group": "C2/m", "property": "relaxed structure and formation energy", "method": {"name": "r²SCAN+rVV10", "program": "dft", "known_error": "On compounds with a large volume per atom in our tests, it missed measured formation enthalpies by 0.06 eV per atom and volumes by 1.7% on average. Its competing phases and elements may have used any of our builds. Put on one zero, their energies agreed within 0.13 meV per atom in nine of ten, but about one magnetic run in fifty ended in another state."}, "notes": ["A learned potential took the relaxation's first steps, and DFT finished it. No distortion of lower symmetry was looked for, except any that an order of spins or orbitals brings, so the crystal may be unstable against one.", "The values with spin–orbit coupling rest on a further run, with no atom moved. All the others leave it out.", "The hull is built from a list of measured and predicted phases of these elements, in the same method. Most of those were relaxed by a learned potential and then loosely by DFT, which in a few left the potential's cell as it was.", "A label such as Sr1 counts that element's sites, in the structure's order.", "The formation energy is relative to fcc Sr (ferromagnetic in r²SCAN+rVV10, unlike the real metal; the moments lower that metal by about 8 meV per Sr atom), grey Sn and trigonal Te.", "Our list of phases has no other structure of this formula, so none was compared.", "The gap in r²SCAN+rVV10 is typically 20 to 30% too narrow, by our tests."], "structure": {"cell": {"a": 8.113, "b": 14.05, "c": 8.114, "beta": 109.47}, "sites": [["Sr", "2a", 0, 0, 0], ["Sr", "4g", 0, 0.333, 0], ["Sr", "4h", 0, 0.1665, 0.5], ["Sn", "2d", 0, 0.5, 0.5], ["Te", "4i", 0.2551, 0, 0.7461], ["Te", "8j", 0.2456, 0.3364, 0.7462]], "relaxed_in": "r²SCAN+rVV10", "before_relaxation": {"source": "a calculated one from the Alexandria database", "space_group": "C2/m", "cell": {"a": 8.185, "b": 14.175, "c": 8.182, "beta": 109.49}, "sites": [["Sr", "2a", 0, 0, 0], ["Sr", "4g", 0, 0.3334, 0], ["Sr", "4h", 0, 0.1666, 0.5], ["Sn", "2d", 0, 0.5, 0.5], ["Te", "4i", 0.2549, 0, 0.7459], ["Te", "8j", 0.2458, 0.3364, 0.7464]]}}, "values": {"formation_energy_eV_per_atom": -1.724, "energy_above_hull_meV_per_atom": 24, "cohesive_energy_eV_per_atom": 4.07, "band_gap_eV": 2.12, "gap_is_direct": false, "least_direct_gap_eV": 2.4, "density_g_per_cm3": 5.04, "volume_Å3_per_atom": 36.33, "magnetic_order": "none", "formation_energy_with_spin_orbit_eV_per_atom": -1.714, "band_gap_with_spin_orbit_eV": 2.07, "least_direct_gap_with_spin_orbit_eV": 2.33, "dimensions_of_bonding": 3, "is_polar": false, "nearest_neighbours_Å": {"Sn–Te": 3.25, "Sr–Te": 3.31}, "neighbours": {"Sr1": "6 Te (4 at 3.31 and 2 at 3.37 Å) [SrTe₆ octahedron]", "Sr2": "6 Te (4 at 3.31 and 2 at 3.37 Å) [SrTe₆ octahedron]", "Sr3": "6 Te at 3.32 Å [SrTe₆ octahedron]", "Sn": "6 Te at 3.25 Å [SnTe₆ octahedron]", "Te1": "1 Sn at 3.25 Å and 5 Sr (2 at 3.31, 2 at 3.32 and 1 at 3.37 Å)", "Te2": "1 Sn at 3.25 Å and 5 Sr (2 at 3.31, 2 at 3.32 and 1 at 3.37 Å)"}, "lowest_mixture_of_other_formulas": [{"formula": "SrTe", "space_group": "Fm-3m", "share_of_atoms": 0.833, "formation_energy_eV_per_atom": -2.04, "structure_is_from": "the Materials Project"}, {"formula": "SnTe", "space_group": "Fm-3m", "share_of_atoms": 0.167, "formation_energy_eV_per_atom": -0.283, "structure_is_from": "the Materials Project"}], "energy_above_that_mixture_meV_per_atom": 24}, "notes_on_the_results": {"notes": ["Through their 6 Te, Sr1 and Sr2 each share edges with 10 Sr and 2 Sn, and corners with 4 Sr (Sr–Te–Sr 178°) and 2 Sn. Through its 6 Te, Sr3 shares edges with 9 Sr and 3 Sn, and corners with 6 Sr (Sr–Te–Sr 178°). Through its 6 Te, Sn shares edges with 12 Sr, and corners with 6 Sr.", "The relaxed crystal is itself among the listed phases, one from Alexandria.", "No moments survive from a start with parallel spins.", "The band gap is indirect, from a point near k = (0.25, 0, 0.25) to the zone-boundary point k = (0.5, 0.5, −0.5). The least direct gap lies at the zone-boundary point k = (0, 1, 0). Here k is in the reciprocal axes of the conventional cell."]}, "run_times": {"relaxation_and_ground_state": ["The learned potential PET-MAD, first guess at the structure, which DFT may not use (12 atoms): 15 s on 4 vCPUs (AMD EPYC).", "r²SCAN+rVV10 single point, 2 runs (12 atoms): 14 s (16 k-points) and 17 s (3×3×3 k-mesh, spin-polarised) on 4 vCPUs (AMD EPYC).", "r²SCAN+rVV10 relaxation, 2 runs (12 atoms): 9 s (3×3×3 k-mesh, 5 steps) and 13 s (96 k-points, 2 steps) on 16 vCPUs (AMD EPYC).", "r²SCAN+rVV10 single point with band energies, 2 runs (12 atoms, 3×3×3 k-mesh): 11 s (bands at 93 k-points) and 14 s (bands at 76 k-points) on 16 vCPUs (AMD EPYC).", "r²SCAN+rVV10+SOC single point with band energies (12 atoms, 16 k-points, bands at 11 k-points): 17 s on 16 vCPUs (AMD EPYC).", "Together these used 20 vCPU-minutes."]}}